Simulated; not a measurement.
{"formula": "BaNi5P3", "space_group": "Cmcm", "property": "orbital make-up of the electronic states", "method": {"name": "r²SCAN, with Löwdin's projections of the states", "program": "our DFT code", "known_error": "In our tests on 61 crystals, our DFT code and VASP agreed within 0.05 eV on a centre and 1 point on a share nine times in ten, but another choice of orbitals often changes a share by 10 to 60% of itself, and typically moves a centre by 0.1 eV, or by 0.3 for an early metal's d and 0.7 for a metal's p."}, "notes": ["Our DFT code projects the states on free atoms' orbitals, made orthogonal by Löwdin's method, and our own script averages over energy, so counts and shares are approximate.", "A shell's centre is the mean energy of the middle 80% of its filled states, over all its element's atoms, and its marks are the means around their 10% and 90% points. Its count includes its share of the bonds, so a formally empty shell has one too.", "Energies are from the Fermi level, and states are counted down to −12 eV, or −17 for Ba 5p and P 3p. A shell may have gaps between its marks, so its centre is a mean and needn't be a level. Weight in a distant band can pull a mark far out, and the centre too.", "Densities of states are of both spins, and are converged to about 5%, except beside narrow peaks and in dips. Those at the Fermi level are averaged over about 0.1 eV, so beside a steep edge they take in its tail.", "The rest of the states lies in shells that aren't named, such as most elements' outer s, or in no orbital, as between the atoms. Most metals' empty p shells aren't projected on, so their neighbours' counts and shares take in part of that weight.", "The empty d shell of Ba is projected on for the shares, and not for the counts.", "The d shell of Ba is wide enough to take in part of the neighbours' states, so its weight at the Fermi level can be too high.", "These states are calculated without spin–orbit coupling, which would split Ba 5p."], "structure": {"cell": {"a": 3.618, "b": 11.86, "c": 11.726}, "sites": [["Ba", "4c", 0, 0.1645, 0.25], ["Ni", "4a", 0, 0, 0], ["Ni", "8f", 0, 0.1962, 0.5631], ["Ni", "8f", 0, 0.4489, 0.145], ["P", "4c", 0, 0.8884, 0.25], ["P", "8f", 0, 0.3808, 0.5317]], "relaxed_in": "r²SCAN", "starting_structure": "a calculated one from the Alexandria database"}, "values": {"filled_shells": {"Ba 5p": {"electrons_per_atom": 6.0, "centre_eV": -13.15, "lower_mark_eV": -14.2, "upper_mark_eV": -10.7}, "Ni 3d": {"electrons_per_atom": 8.9, "centre_eV": -2.33, "lower_mark_eV": -4.5, "upper_mark_eV": -1.0}, "P 3p": {"electrons_per_atom": 4.0, "centre_eV": -4.83, "lower_mark_eV": -7.3, "upper_mark_eV": -1.5}}, "states_at_the_fermi_level_per_eV_per_atom": 0.55, "mean_states_per_eV_per_atom_in_ranges_from_the_fermi_level": {"−1.5 to 0 eV": 0.86, "−0.3 to 0 eV": 0.6, "0 to 0.3 eV": 0.52, "0 to 1.5 eV": 0.43}, "shares_at_the_fermi_level_percent": {"Ni 3d": 64, "P 3p": 23, "Ba 5d": 6, "the rest": 7}, "states_at_the_fermi_level_per_eV_per_atom_of_its_element": {"Ba 5d": 0.28, "Ni 3d": 0.63, "P 3p": 0.38}}, "ground_state": {"method": "r²SCAN", "program": "our DFT code", "energy_above_hull_meV_per_atom": 43, "magnetic_order": "none"}, "notes_on_the_results": {"notes": ["Within 1.5 eV of the Fermi level the density of states, per eV and atom and averaged over about 0.1 eV, is highest (2.08) at the lower end of that range. Within 1.5 eV of the Fermi level it is lowest (0.28) at the upper end of that range."]}, "run_times": {"this_property": ["Our DFT code, r²SCAN single point with density of states, 2 runs (18 atoms, 300 k-points, 2,166-point k-mesh for the density of states): 2.1 to 3.2 min each on 16 vCPUs (Intel Xeon).", "Of these, the runs added for the analysis of the shells (methods run: r²SCAN) used 33 vCPU-minutes.", "Of these, the runs added for the analysis of the Fermi level (methods run: r²SCAN) used 52 vCPU-minutes.", "A calculation may also rest on runs that weren't added for it."]}}